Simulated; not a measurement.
{"formula": "CaV4O8", "space_group": "C2/m", "property": "magnetocrystalline anisotropy and orbital moments", "method": {"name": "r²SCAN with spin–orbit coupling, by second variation with a local stand-in for r²SCAN's exchange–correlation kernel in the spins' response", "program": "dft", "known_error": "Our tests hardly cover such a crystal, and so don't give its error."}, "notes": ["These values belong to the calculated collinear order, which may well not be the real one, and another order would have others.", "Orbital moments are means over a site's atoms, within atomic spheres, in second variation, and positive where parallel to the atom's spin.", "The finest k-mesh has 800 points, with 98 empty bands and a smearing of 0.05 eV.", "The anisotropy is for 0 K, and includes the dipolar energy. We haven't tested the orbital moments against measurements.", "An element's sites are numbered as they come in the structure.", "The remaining notes are on the crystal's structure and ground state.", "In our tests on oxides, the gap in r²SCAN with a U missed measured ones by 0.5 eV on average, and was about as often too wide as too narrow.", "r²SCAN+U can choose the wrong magnetic order, or give one to a crystal that really has none."], "caution": "Some of these results are doubtful; see the notes after them.", "values": {"anisotropy_constant_MJ_per_m3": 0.0052, "anisotropy_energy_meV_per_magnetic_atom": 0.0013, "hard_axis": "[203]", "direction_is_clear_of_the_known_error": false, "spin_magnetisation_T": 0.42, "orbital_moments_μB": {"spins along [4 0 −3]": {"V1": -0.036, "V2": -0.021}, "spins along b": {"V1": -0.035, "V2": -0.024}}}, "structure": {"cell": {"a": 10.045, "b": 5.923, "c": 7.488, "beta": 132.26}, "sites": [["Ca", "2a", 0, 0, 0], ["V", "4h", 0, 0.2411, 0.5], ["V", "4i", 0.2814, 0, 0.5439], ["O", "4i", 0.0074, 0, 0.326], ["O", "4i", 0.512, 0, 0.6908], ["O", "8j", 0.2341, 0.2408, 0.313]], "relaxed_in": "r²SCAN+U (U = 1 eV on V)", "starting_structure": "a calculated one from the Alexandria database"}, "ground_state": {"method": "r²SCAN+U", "program": "dft", "energy_above_hull_meV_per_atom": 90, "magnetic_order": "ferromagnetic", "kind_of_order_is_decided_in_this_method": false}, "notes_on_the_results": {"notes": ["These values may be far off, even in sign, since it is an insulator whose V has 2 of one spin's d orbitals, and none of the other's, over 80% full.", "Spin–orbit coupling is added to the collinear state by second variation. In r²SCAN the spin moments within atomic spheres are V1 1.36, V2 0.90, O2 −0.03 μB. This calculation leaves out the U, so its moments and gap differ from the ground state's. Without spin–orbit coupling, and on a rough k-mesh, the gap is about 0.1 eV.", "The easiest direction comes out as [4 0 −3]. Spins along b cost 0.0013 meV per magnetic atom more, and along [203], the hardest, 0.0570. The barrier between the first two is K = 0.0052 MJ/m³, to within about 0.0017 from the k-points and their smearing. K is less than semilocal functionals usually miss by in an insulator, so which direction is easier isn't settled.", "In meV per magnetic atom, the energy along b less that along [4 0 −3] is made of +0.0029 from spin–orbit coupling in second variation and −0.0015 from the dipolar fields of every atom's moment, an anion's too (without a sample's shape). Half the change in each element's spin–orbit energy is Ca +0.0000, V +0.0019, O +0.0011. That splits what two elements cause together equally between them, and would add up to the first part if second order were exact.", "The anisotropy field 2|K|/M would be 0.0309 T and the hardness 0.19, but no field, magnetic hardness or energy product is given as a value, since K's sign isn't settled.", "The DFT code's own check of how the spins respond is poor here, so second variation may be far off a self-consistent result.", "The remaining notes are on the crystal's structure and ground state.", "The magnetic order is undecided, since the lowest states are too close to rank with confidence."]}, "run_times": {"this_property": ["r²SCAN single point with force-theorem magnetic anisotropy, 2 runs (13 atoms, 100 k-points, spin-polarised): 31 s and 72 s (800-point k-mesh for the non-self-consistent bands) on 16 vCPUs (AMD EPYC).", "pymatgen, Ewald sums of magnetic dipoles: 1 s on 4 vCPUs (Intel Xeon).", "Together these used 28 vCPU-minutes."]}}